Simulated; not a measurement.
{"formula": "NaCr(CO3)2", "space_group": "R-3", "property": "band gap", "method": {"name": "HSE06, without phonons or spin–orbit coupling", "program": "dft", "known_error": "In our tests on 44 magnetic insulators of 3d metals, HSE06 missed the measured gap, mostly an edge of absorption, by 0.7 eV on average, and was usually too wide."}, "notes": ["The least direct gap is taken within one spin.", "HSE06's band edges were sought on its k-mesh, at points where the ground state's bands lie at or near their edges, and where its own levels pointed to a narrower gap. So a place that symmetry doesn't fix is usually taken from those bands, and is only rough.", "Excitations within a partly filled d shell can absorb light far below this gap.", "Coordinates of k are in the reciprocal axes of the conventional cell.", "The remaining notes are on the crystal's structure and ground state.", "r²SCAN+U can choose the wrong magnetic order, or give one to a crystal that really has none."], "caution": "The crystal's structure or ground state is in some doubt; see the notes after the results.", "values": {"band_gap_eV": 4.8, "gap_type": "indirect", "valence_top_at": "near k = (0.47, −0.15, 0.7)", "conduction_bottom_at": "zone-boundary point k = (0, 0.5, 1)", "least_direct_gap_eV": 4.88, "least_direct_gap_at": "zone-boundary point k = (0.5, 0, 0.5)", "sizes_of_the_largest_moments_within_atomic_spheres_μB": {"Cr": 2.49}}, "structure": {"cell": {"a": 4.706, "c": 15.88}, "sites": [["Na", "3a", 0, 0, 0], ["Cr", "3b", 0, 0, 0.5], ["C", "6c", 0, 0, 0.2373], ["O", "18f", 0.034, 0.2881, 0.2389]], "relaxed_in": "r²SCAN+U (U = 1 eV on Cr)", "starting_structure": "a calculated one, made by putting other elements into a structure from the Materials Project or the Crystallography Open Database and relaxing it with the learned potential PET-OMat"}, "ground_state": {"method": "r²SCAN+U", "program": "dft", "energy_above_hull_meV_per_atom": 0, "band_gap_eV": 3.33, "magnetic_order": "ferromagnetic", "kind_of_order_is_decided_in_this_method": false}, "notes_on_the_results": {"notes": ["Both edges belong to the majority spin.", "The remaining notes are on the crystal's structure and ground state.", "The magnetic order is undecided, since the lowest states are too close to rank with confidence.", "The gap depends on the order: in r²SCAN+U and on the same k-points, another state, with opposed spins and no net moment, has a gap that is 0.07 eV wider."]}, "run_times": {"this_property": ["HSE06 single point with band energies (10 atoms, 4×4×4 k-mesh, bands at 3 k-points, spin-polarised): 14 s on 16 vCPUs (Intel Xeon)."]}}